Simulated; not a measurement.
{"formula": "Mg2SnGeN4", "space_group": "Pmn2_1", "property": "point defect", "of": {"defect": "Ge vacancy"}, "method": {"name": "r²SCAN supercell at one k-point, searched from several starting structures in PBEsol, corrected for its size, and set against HSE06's band edges", "program": "VASP 6.6.1, with our DFT code for the band edges and the permittivity, and pydefect 0.10.1 for the correction", "known_error": "This sort of defect wasn't checked systematically, but donors' levels deeper than 0.1 eV were 0.4 eV from measured ones on average, and anion vacancies' 0.6 eV; formation energies were 0.5 eV off for Schottky and Frenkel pairs, nearly all in halides, and a like calculation of neutral oxygen vacancies was 0.8 eV off."}, "notes": ["Charges from +4 to −4 were calculated, in a supercell of 64 atoms whose images lie 10.3 Å apart. There, at one mean-value k-point, away from Γ, VASP relaxed 70 defect structures with PBEsol, and then, with r²SCAN, the best at each charge that the defect held. A relaxation stops, often at its first step in the second functional, once it is predicted to gain under 4 meV more in the first or 8 meV in the second, and that gain is counted. One that runs out of steps may have up to 50 meV left. The size correction (after Kumagai and Oba) uses a static permittivity of 7.9 to 9.9 by axis.", "The remaining notes are on the crystal's structure and ground state.", "The gap in r²SCAN is typically 20 to 30% too narrow, by our tests."], "caution": "Some of these results are doubtful; see the notes after them.", "structure": {"cell": {"a": 6.532, "b": 5.856, "c": 5.329}, "sites": [["Mg", "4b", 0.249, 0.1658, 0], ["Sn", "2a", 0, 0.3462, 0.4962], ["Ge", "2a", 0, 0.6665, 0.9935], ["N", "2a", 0, 0.364, 0.1066], ["N", "2a", 0, 0.6693, 0.6445], ["N", "4b", 0.2337, 0.824, 0.1063]], "relaxed_in": "r²SCAN", "starting_structure": "a calculated one from the Alexandria database"}, "values": {"host_band_gap_eV": 2.73, "stable_charges": [4, 3, 2, 1, 0], "transition_levels": [{"charges": "+4/+3", "above_valence_band_eV": 0.08, "below_conduction_band_eV": 2.65}, {"charges": "+3/+2", "above_valence_band_eV": null, "below_conduction_band_eV": null}, {"charges": "+2/+1", "above_valence_band_eV": 1.42, "below_conduction_band_eV": 1.31}, {"charges": "+1/0", "above_valence_band_eV": 1.75, "below_conduction_band_eV": 0.98}], "formation_energy_with_fermi_level_at_valence_band_top_eV": {"+4": 2.07, "+3": null, "+2": 2.51, "+1": 3.93, "0": 5.67, "-1": 8.47, "-2": 11.14, "-3": null}, "formation_energy_with_fermi_level_in_mid_gap_eV": 5.24, "growth_for_these_energies": {"chemical_potentials_from_elements_at_0_K_eV": {"Ge": -0.94}, "in_equilibrium_with": ["the phases into which the crystal would decompose, in its place", "elemental Sn", "solid MgGeN₂ from the Materials Project", "solid MgSnN₂ from the Materials Project", "solid Mg₃N₂ from the Materials Project"]}, "unpaired_electrons": {"+4": 0, "+3": null, "+2": 0, "+1": 1, "0": 0}, "capture_of_a_carrier": {"charge_before": 1, "captures": "hole", "zero_phonon_line_eV": 1.42, "relaxation_energy_eV": 0.49, "mean_phonon_energy_meV": 75, "huang_rhys_factor": 6.6, "classical_barrier_to_nonradiative_capture_eV": 0.44, "emission_peak_if_radiative_eV": 0.93, "emission_width_at_300_K_eV": 0.48}}, "ground_state": {"method": "r²SCAN", "program": "our DFT code", "energy_above_hull_meV_per_atom": 19, "magnetic_order": "none"}, "notes_on_the_results": {"notes": ["Aligned by the mean electrostatic potential, HSE06's valence-band top lies 0.59 eV below r²SCAN's, and its conduction-band bottom 0.17 eV above r²SCAN's, whose gap is 1.97 eV with the supercell's settings. These values leave out spin–orbit coupling, which hardly changes the ground state's gap. Unless it is said below, a deep level stays put while those edges move, so its depth changes by that edge's shift.", "No negative state was found to be stable in the gap (though −2 misses by under 0.01 eV).", "At a charge of 0, one N atom nearby moves 2.1 Å, into the empty site, and then has 2 N at 1.29 to 1.38 Å, while one other N atom moves 1.8 Å towards the site, and 4 atoms have between them formed 3 N–N bonds of 1.29 to 1.40 Å. At a charge of +1, with one unpaired electron and 49% of the atoms' spin on one N, one N atom nearby moves 2.4 Å, into the empty site, and then has 3 N at 1.41 Å. At a charge of +2, one N atom nearby moves 2.5 Å, into the empty site, and then has 3 N at 1.36 to 1.39 Å. At a charge of +3, with one unpaired electron and 33% of the atoms' spin on one Sn, one N atom nearby moves 2.5 Å, into the empty site, and then has 3 N at 1.36 to 1.39 Å. At a charge of +4, one N atom nearby moves 2.5 Å, into the empty site, and then has 3 N at 1.35 to 1.40 Å.", "At a charge of −2 it or the atoms near it can rearrange, but the best such structure that was found misses being stable by 0.00 eV where it comes nearest: one N atom nearby moves 1.9 Å, into the empty site, and then has 2 N at 1.28 to 1.42 Å, while one other N atom moves 1.2 Å.", "By these energies the crystal can't form from N₂ at 1000 K and 1 bar (−1.03 eV for N), so, of the growths that its competing phases allow, the one that needs the least of that gas is taken, whether or not it is the best. These energies put the crystal 19 meV per atom above its competing phases of other formulas, which is within the functional's error, so it is taken as level with them, which narrows the chemical potentials' range or fixes them.", "At a charge of +1 the defect can capture a hole from the valence-band top, which frees 1.42 eV. The atoms then move, by 1.3 amu^½ Å in mass-weighted distance, and give 0.49 eV to phonons, so the emission peaks at 0.93 eV. Of that relaxation, 0.15 eV is the correction for the cell's size, mostly for the ions' polarisation beyond it. The motion and its forces are only those within the cell. By the forces that set off that motion, the phonons' mean energy is 75 meV, and so the Huang–Rhys factor is 6.6. That makes the band 0.45 eV wide at half its height in the cold, and 0.48 eV at 300 K. The two states' parabolas cross 0.44 eV up, which is the classical barrier to capture without light. Any error in HSE06's gap passes into these energies. Stiff modes rule the phonons' mean energy, so the Huang–Rhys factor is a lower bound. The hole is taken from its band's edge, though by this method it first traps itself in this crystal, by perhaps 0.19 eV, which would lower the zero-phonon line by as much. In our tests in GaN, this method's emission peaks were 0.15 to 0.9 eV too low.", "At a charge of −2 or above, the vacancy's holes can bond the anions around it in many ways. So further starting structures brought those anions together, or moved one towards the empty site. The most promising new structures, if any, were also relaxed in r²SCAN, and count where it finds them clearly lower. A still lower one isn't ruled out. That near the valence-band top, and at so high a charge, (+4/+3) may not lie in the gap at all, given the error of the correction for the cell's size.", "The size correction reaches 2.7 eV, so the energy at a charge of +4 and −3 is less sure. The level (+4/+3) lies inside r²SCAN's own valence band, and would leave the gap if it moved with that edge to HSE06's. The level (+3/+2) lies inside r²SCAN's own valence band, and would leave the gap if it moved with that edge to HSE06's. By this method, the last hole at a charge of +4 is bound hardly more deeply, if at all, than one that traps itself in the perfect crystal, which gains perhaps 0.19 eV with its self-interaction avoided. So it may belong or pass to the host, and that charge may not be stable. At a charge of +1, +2, +3 and +4 it has in effect become N on Ge's site beside a vacancy of N. No barrier to that change was calculated, so a plain vacancy may persist, with other levels. Only the nearest neighbours are listed, so longer bonds may be left out. HSE06 often makes so wide a gap too narrow, by a few tenths of an eV or, in the widest, by over 2 eV, so levels may lie further from one edge or both than is given, and one just inside the true gap may be missed. The edges' error also passes into the formation energies of charged states, and of those with a shallow or localised carrier.", "Separate calculations, on this crystal or similar ones, suggest that, at a charge of −3 or −4, the vacancy may have a lower structure than this search found, in which an atom of another element has left its own site for the empty one. So the values that this is estimated to change most aren't given, and others may be off by some tenths of an eV. The other values and notes are for the structures that were found, which may persist behind a barrier that wasn't calculated.", "At some charges this defect may be lower with a carrier that traps itself beside it, since such a trap wasn't sought at every charge. So the values that this is likeliest to change aren't given, and the others are for the structures that were found."]}, "run_times": {"this_property": ["Our DFT code, r²SCAN single point (16 atoms, 48 k-points): 11 s on 4 vCPUs (AMD EPYC).", "Our DFT code, HSE06 single point with band energies (16 atoms, 54 k-points, bands at 2 k-points): 1.7 min on 16 vCPUs (AMD EPYC).", "Our DFT code, r²SCAN single point with band energies (16 atoms, 108 k-points, bands at 4 k-points): 14 s on 4 vCPUs (AMD EPYC).", "Our DFT code, r²SCAN DFPT Γ-point phonons, permittivity and Born charges with their ground state (16 atoms, 72 k-points, further k-points of its own for the field's response): 74 s on 16 vCPUs (AMD EPYC).", "pydefect, finite-size charge corrections, 75 runs: 2 to 4 s each on 4 vCPUs, summing to 3.1 min.", "Its runs, timed or not, include those on the perfect crystal, and any on an element, but not those behind its hull of competing phases."]}}